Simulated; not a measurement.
{"reaction": "Hf(SMe)4 → Hf(SMe)3 + SMe", "what": "Loss of SMe from tetrakis(methanethiolato)hafnium as a radical, in the gas", "ligands": {"SMe": "methanethiolato"}, "about": "Each species is calculated as one uncharged molecule in vacuum, in its lowest form found, whatever its form in a real solid, liquid or vapour. Molecules are chosen to fill series, and some have never been made.", "series": ["Loss of SMe from M(SMe)4 as a radical, in the gas", "Loss of X from HfX4 as a radical, in the gas", "Loss of SMe from Hf(SMe)Z3 as a radical, in the gas"], "method": {"program": "The DFT code, in Gaussian basis sets, with all electrons and scalar relativity (X2C).", "structures": "Shapes, conformers and spins were searched with the learned potential OrbMol-v2. The lowest few of each spin were then relaxed in PBE0-D3(BJ), which also gave the harmonic vibrations. That used x2c-TZVPPall on C and H, and the energies' basis on other atoms.", "energies": "Single points on those structures, each with a search for lower electronic states, in x2c-TZVPPall (quadruple zeta from K on) with added diffuse functions, and with no counterpoise correction. Open shells are unrestricted, and so is a singlet where that lowers it. Each species has the spin that is lowest in ωB97M-V, which is the main method. ωB97M(2) is a double hybrid. Its second-order term can fail badly for a partly filled d shell, above all in the first row.", "CCSD(T)": "On restricted Hartree–Fock orbitals, in x2c-TZVPPall, plus MP2's change on going to x2c-QZVPPall with added diffuse functions. Hf to Hg instead have cc-pwCVTZ-PP and cc-pwCVQZ-PP, with core potentials. The valence is correlated, with any shells just under it, and the rest is frozen. It isn't extrapolated to a complete basis.", "thermal_terms": "An ideal gas at 1 bar, of rigid rotors with PBE0-D3(BJ)'s unscaled harmonic vibrations. The entropy of modes under about 100 cm⁻¹ is damped by Grimme's formula. Only one conformer counts, so entropies and free energies of floppy molecules are rough. All the methods share these terms, and the spin–orbit shift.", "charges_and_bond_orders": "Intrinsic charges and spin populations come from the DFT code's own form of intrinsic atomic orbitals, and bond orders are Wiberg–Mayer indices in similar orbitals.", "spin_orbit_coupling": "Its shift is that of self-consistent two-component PBE0, in a triple-zeta basis with spin–orbit core potentials on heavy atoms. A light degenerate radical has its first-order lowering instead, and a free F, Cl or Br atom has its hydride's shift plus that lowering (an atom's from the DFT code's built-in PBE atom)."}, "check_against_measurements": "This reaction counts as unchecked, as the check had too few cases like it. On 30 measured transition metals' bond enthalpies (nearly all to F, Cl or methyl, and none of them to Zr or Hf), ωB97M-V is off by a mean of 18 kJ/mol (4.8%), and passes the marks that were set beforehand.", "check_of_the_search": "Of 139 random reactions that were searched again, with 2.5 times the effort and other random starts, 0 of 263 species and 2 of 32 saddles came out over 4 kJ/mol lower. The largest fall in a barrier was 41 kJ/mol (13%). The reaction enthalpies moved by a mean of 0.1 kJ/mol (0.04%). That leaves out 1 whose repeat hadn't ended.", "products_less_reactants": {"enthalpy_at_298_K_kJ_per_mol": {"ωB97M-V": 382.2, "PBE0-D3(BJ)": 377.7, "r²SCAN-D4": 372.8, "ωB97M(2)": 388.7, "CCSD(T)": 383.2}, "agreement": "The 5 values agree on its sign. They span 16 kJ/mol, or 4% of ωB97M-V's.", "its_parts_kJ_per_mol": {"ωB97M-V electronic energy": 393.6, "spin–orbit shift": -2.3, "PBE0-D3(BJ) zero-point energy": -9.3, "heating to 298 K": 0.2}, "PBE0-D3(BJ)_entropy_at_298_K_J_per_mol_K": 170, "ωB97M-V_Gibbs_energy_at_1_bar_kJ_per_mol": {"298 K": 331, "500 K": 294, "700 K": 257}, "D3(BJ)_dispersion's_part_of_PBE0's_value_kJ_per_mol": 21.0}, "the_broken_bond_in_PBE0-D3(BJ)": {"ligand": "SMe", "distances_Å": {"Hf–S": 2.402}, "bond_order": 1.06, "relaxed_force_constant_N_per_m": 198, "ligand's_intrinsic_charge_e": -0.24, "ligand's_Bader_charge_e": -0.55, "electronic_energy_to_part_the_unrelaxed_fragments_kJ_per_mol": 418, "their_relaxation_afterwards_kJ_per_mol": {"the rest": -27, "the ligand": -3}}, "ceilings_on_the_rate": {"method": "A rough ceiling, as no path was searched: the equilibrium constant, times the rate at which the two products would rejoin if every collision of hard spheres 5 Å across did so, and at most kT/h. A barrier to rejoining, a change of spin or the need to line up makes the real rate lower, perhaps by powers of ten. It's the forward rate alone, in the high-pressure limit, so a small molecule at a reactor's pressure can be far slower, and a surface far faster. The rates aren't checked against measurements, and an error of 10 kJ/mol changes one 8-fold at 300 °C. The methods share their entropies, whose error can be tenfold too, and isn't in the spread.", "200 °C": {"log10_of_the_rate_per_s": {"ωB97M-V": -23.3, "PBE0-D3(BJ)": -22.8, "r²SCAN-D4": -22.2, "ωB97M(2)": -24.0, "CCSD(T)": -23.4}, "spread_across_methods_in_powers_of_ten": 1.8, "in_ωB97M-V": {"set_by": "the products' parting", "ΔH_kJ_per_mol": 381, "log10_of_the_prefactor_of_exp(−ΔH/RT)_per_s": 18.8}}, "300 °C": {"log10_of_the_rate_per_s": {"ωB97M-V": -15.8, "PBE0-D3(BJ)": -15.4, "r²SCAN-D4": -15.0, "ωB97M(2)": -16.4, "CCSD(T)": -15.9}, "spread_across_methods_in_powers_of_ten": 1.5, "in_ωB97M-V": {"set_by": "the products' parting", "ΔH_kJ_per_mol": 380, "log10_of_the_prefactor_of_exp(−ΔH/RT)_per_s": 18.8}}, "400 °C": {"log10_of_the_rate_per_s": {"ωB97M-V": -10.6, "PBE0-D3(BJ)": -10.3, "r²SCAN-D4": -9.9, "ωB97M(2)": -11.1, "CCSD(T)": -10.7}, "spread_across_methods_in_powers_of_ten": 1.2, "in_ωB97M-V": {"set_by": "the products' parting", "ΔH_kJ_per_mol": 378, "log10_of_the_prefactor_of_exp(−ΔH/RT)_per_s": 18.7}}}, "species": [{"species": "Hf(SMe)4", "name": "tetrakis(methanethiolato)hafnium", "formula": "C4H12HfS4", "spin": "singlet", "starts_relaxed": {"by the learned potential": 32, "by DFT, until clearly higher": 3}, "in_PBE0-D3(BJ)": {"bonds_to_the_centre": [{"ligand": "SMe", "count": 4, "distances_Å": {"Hf–S": 2.4}, "bond_order": 1.06, "relaxed_force_constant_N_per_m": 202, "ligand's_intrinsic_charge_e": -0.24}], "angles_degrees": {"S–Hf–S": [108, 109, 111]}, "centre's_charge_e": {"intrinsic": 0.96, "Bader": 2.18}, "dipole_moment_D": 0.05, "highest_filled_level_eV": -6.95, "orbital_gap_eV": 5.17, "zero_point_energy_kJ_per_mol": 406.5, "entropy_at_298_K_J_per_mol_K": 573, "strongest_harmonic_infrared_bands_[cm⁻¹,km/mol]": [[375, 206], [979, 21], [1362, 22], [3034, 26], [3126, 64]], "atoms_Å": "Hf 0.000 0.000 0.000; C 2.679 0.580 -1.390; S 1.010 0.451 -2.130; H 3.327 -0.150 -1.871; H 2.690 0.382 -0.313; H 3.061 1.586 -1.552; C -0.111 -1.974 2.384; S 0.978 -1.994 0.913; H -0.727 -2.871 2.378; H 0.514 -1.955 3.274; H -0.773 -1.104 2.415; C -2.150 -1.690 -1.429; S -2.366 -0.253 -0.317; H -2.613 -2.562 -0.973; H -2.628 -1.465 -2.380; H -1.099 -1.926 -1.627; C -0.440 3.022 0.449; S 0.373 1.801 1.543; H -0.871 2.574 -0.451; H -1.244 3.498 1.006; H 0.293 3.765 0.141"}}, {"species": "Hf(SMe)3", "name": "tris(methanethiolato)hafnium", "formula": "C3H9HfS3", "spin": "doublet", "⟨S²⟩_in_ωB97M-V": 0.753, "starts_relaxed": {"by the learned potential": 32, "by DFT, until clearly higher": 1}, "in_PBE0-D3(BJ)": {"bonds_to_the_centre": [{"ligand": "SMe", "count": 3, "distances_Å": {"Hf–S": 2.4}, "bond_order": 1.11, "relaxed_force_constant_N_per_m": 205, "ligand's_intrinsic_charge_e": -0.25}], "angles_degrees": {"S–Hf–S": [120]}, "centre's_charge_e": {"intrinsic": 0.76, "Bader": 1.71}, "centre's_intrinsic_spin_population": 1.08, "dipole_moment_D": 0.08, "highest_filled_level_eV": -4.93, "orbital_gap_eV": 3.42, "zero_point_energy_kJ_per_mol": 303.9, "entropy_at_298_K_J_per_mol_K": 498, "strongest_harmonic_infrared_bands_[cm⁻¹,km/mol]": [[374, 132], [972, 12], [1361, 16], [3023, 33], [3122, 47]], "atoms_Å": "Hf 0.000 0.000 0.000; C -1.368 1.476 2.340; S 0.401 1.098 2.097; H -1.998 1.143 1.506; H -1.717 0.980 3.242; H -1.487 2.554 2.434; C -1.699 -1.139 -2.314; S -2.243 -0.248 -0.817; H -0.610 -1.255 -2.374; H -2.141 -2.133 -2.315; H -2.022 -0.584 -3.191; C 3.073 -0.310 -0.053; S 1.835 -0.906 -1.253; H 2.631 0.261 0.772; H 3.775 0.343 -0.567; H 3.597 -1.163 0.372"}}, {"species": "SMe", "name": "methanethiyl radical", "formula": "CH3S", "smiles": "C[S]", "spin": "doublet", "⟨S²⟩_in_ωB97M-V": 0.753}], "run_times": ["search over shapes, conformers and spins, with the learned potential OrbMol-v2, 3 runs (5 to 21 atoms): 11 to 190 s each on 4 vCPUs (AMD EPYC, Intel Xeon).", "PBE0-D3(BJ) relaxations and vibrations, in the DFT code (21 atoms): 766 s on 16 vCPUs (AMD EPYC).", "single points in four functionals, with PBE0's charges and bond orders, in the DFT code (21 atoms): 142 s on 16 vCPUs (AMD EPYC).", "PBE0-D3(BJ) relaxations and vibrations, in the DFT code (16 atoms): 702 s on 8 vCPUs (AMD EPYC).", "single points in four functionals, with PBE0's charges and bond orders, in the DFT code (16 atoms): 331 s on 8 vCPUs (AMD EPYC).", "PBE0-D3(BJ) relaxations and vibrations, in the DFT code (5 atoms): 32 s on 4 vCPUs (AMD EPYC).", "single points in four functionals, with PBE0's charges and bond orders, in the DFT code (5 atoms): 24 s on 4 vCPUs (AMD EPYC).", "PBE0 single points without and with spin–orbit coupling, in the DFT code, 2 runs (16 to 21 atoms): 46 to 131 s each on 8 vCPUs (AMD EPYC).", "CCSD(T) in a triple-zeta basis, and MP2 in a quadruple-zeta one, in the DFT code (21 atoms): 28 s on one H200.", "CCSD(T) in a triple-zeta basis, and MP2 in a quadruple-zeta one, in the DFT code (16 atoms): 1,726 s on 32 vCPUs (AMD EPYC).", "PBE0 single points without and with spin–orbit coupling, in the DFT code (5 atoms): 11 s on 4 vCPUs (AMD EPYC).", "CCSD(T) in a triple-zeta basis, and MP2 in a quadruple-zeta one, in the DFT code (5 atoms): 15 s on 4 vCPUs (AMD EPYC).", "PBE0-D3(BJ) single points of the two unrelaxed fragments, in the DFT code (16 atoms): 38 s on 8 vCPUs (AMD EPYC)."]}